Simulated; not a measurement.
{"material": "amorphous In₅₅Ga₂₁Sn₁₄W₁₀ oxide", "nominal_atomic_percent": {"Ga": 7.72, "In": 20.22, "O": 63.24, "Sn": 5.15, "W": 3.68}, "how_its_cells_were_made": "The learned potential PET-MAD-S 1.6 cooled 6 melts of about 100 atoms (starting temperature 3100 to 3500 K) at 70 to 200 K/ps, with its pressure corrected to DFT's, to 45% of their starting temperature, and then to 300 K in a few ps. VASP, in r²SCAN+rVV10 without spin, then relaxed each glass's atoms and volume at 0 K. Springs kept the hot anions from pairing. So fast a quench leaves more disorder than a real glass has, and the composition may really crystallise or unmix.", "cell": "Number 3 of 6. One cell's values scatter about the glass's.", "atoms_in_the_cell": {"Ga": 7, "In": 21, "O": 64, "Sn": 5, "W": 4}, "structure": {"method": "A learned potential's quench, last relaxed in r²SCAN+rVV10 by our DFT code.", "cubic_cell_side_angstrom": 10.913, "positions_angstrom": {"Ga": [[9.91, 3.92, 8.25], [1.15, 6.27, 9.84], [9.73, 5.43, 0.51], [4.78, 3.11, 3.25], [3.67, 5.59, 3.8], [8.83, 6.81, 6.72], [8.05, 4.23, 5.76]], "In": [[6.53, 9.27, 7.75], [6.35, 10.46, 4.42], [8.9, 0.24, 9.77], [7.76, 1.36, 6.72], [0.14, 1.66, 5.26], [4.55, 3.65, 9.43], [3.92, 7.72, 9.61], [5.14, 4.9, 6.43], [0.11, 4.87, 3.89], [4.05, 8.59, 5.98], [6.44, 0.73, 1.52], [6.9, 6.08, 9.49], [1.08, 2.47, 10.27], [4.12, 1.33, 6.78], [9.58, 8.32, 9.3], [1.42, 10.17, 7.91], [2.53, 4.77, 1.14], [6.86, 7.21, 4.47], [9.86, 9.66, 5.14], [6.55, 5.11, 1.57], [1.81, 4.01, 7.09]], "O": [[0.01, 10.88, 6.55], [7.88, 7.47, 8.25], [9.01, 4.7, 9.69], [0.22, 8.44, 3.8], [10.46, 6.16, 2.2], [6.42, 9.74, 2.24], [6.34, 4.09, 10.59], [8.98, 2.53, 5.29], [5.27, 5.31, 8.46], [9.85, 1.81, 10.86], [6.6, 3.24, 6.34], [5.89, 0.41, 6.43], [3.69, 3.29, 7.37], [7.19, 1.27, 10.61], [2.73, 5.94, 6.71], [4.55, 6.78, 4.84], [2.37, 10.43, 2.46], [6.19, 8.78, 5.66], [0.88, 3.54, 5.36], [1.93, 8.54, 6.1], [0.58, 4.57, 0.12], [4.87, 7.95, 7.8], [2.3, 0.76, 9.43], [5.26, 1.13, 3.37], [0.05, 10.01, 9.57], [3.2, 2.21, 2.75], [4.9, 1.62, 8.89], [10.39, 7.78, 7.4], [0.49, 2.81, 8.27], [8.79, 4.85, 4.08], [7.04, 5.87, 6.01], [5.71, 7.41, 10.71], [8.76, 7.85, 5.22], [8.17, 9.28, 10.55], [9.28, 4.99, 6.92], [8.22, 10.47, 7.94], [8.22, 10.89, 5.08], [0.37, 6.29, 5.47], [2.86, 6.15, 10.49], [4.22, 4.05, 4.74], [6.42, 6.93, 2.54], [8.59, 4.01, 1.3], [8.83, 8.31, 2.28], [10.79, 0.25, 3.81], [1.29, 8.17, 1.21], [0.68, 5.47, 8.21], [10.49, 6.98, 10.54], [3.0, 3.28, 10.68], [10.47, 9.94, 1.34], [1.79, 7.83, 8.64], [7.98, 6.41, 0.42], [2.01, 5.41, 3.07], [4.45, 4.79, 2.18], [8.36, 1.23, 2.36], [4.21, 10.04, 4.38], [1.18, 1.08, 0.92], [5.46, 10.0, 9.49], [3.12, 9.52, 10.47], [2.51, 1.06, 5.13], [8.61, 2.42, 8.46], [3.45, 10.39, 7.5], [6.57, 3.38, 2.83], [4.5, 0.8, 0.57], [10.57, 2.87, 2.91]], "Sn": [[7.14, 8.23, 1.07], [8.13, 3.01, 10.44], [1.38, 10.04, 0.39], [8.55, 3.05, 3.2], [10.38, 0.98, 2.0]], "W": [[10.62, 8.04, 2.2], [3.28, 0.53, 3.55], [1.24, 7.02, 6.85], [4.14, 0.24, 9.84]]}}, "density": {"method": "The volume that VASP's r²SCAN+rVV10 gave after the learned potential's quench.", "known_error": "It was 4% from the measured density (root mean square) in 45 oxide glasses and dense films.", "g_per_cm3": 6.71}, "thermal_conductivity": {"method": "Calculated by the harmonic theory of Allen and Feldman, in r²SCAN+rVV10 without spin, by our plane-wave PAW DFT code. That relaxed the cell's atoms again at its volume, to 0.003 eV/Å, and found its force constants by perturbation theory, at 500 eV and Γ. They were interpolated to 4×4×4 wavevectors, with the long-ranged forces of the Born charges. A mode's diffusivity sums its couplings to the others by the heat flux, and we gave that sum's delta function a Gaussian's standard deviation of 1 meV, which is four spacings of the lower half of the modes. The modes have Bose–Einstein statistics, and the structure is frozen at every temperature. Anharmonicity, the long free paths of sound waves, any electrons' heat and a film's interfaces are left out.", "known_error": "It usually reads low, and it failed its check on films. For about 55 bulk oxide glasses at room temperature, it gave a median 0.8 of the measured value, and 0.65 to 1.1 for eight in ten. About a quarter of those were measured as diffusivities, which we multiplied by our own heat capacities. For 19 oxide and nitride films the median was 0.8 too, but that range was 0.5 to 1.6, and it predicted the changes between one laboratory's films no better than assuming none. In–Zn and In–Ga–Zn oxides read 0.45 to 0.75, and no oxide of Hf or Zr could be checked. Other temperatures are nearly unchecked, and the cold values can be much lower still, as Si₃N₄'s was at 100 K.", "at_300_k_w_per_m_k": 0.716, "along_x_y_and_z_at_300_k_w_per_m_k": [0.73, 0.733, 0.685], "by_temperature_w_per_m_k": {"100 K": 0.402, "150 K": 0.526, "200 K": 0.613, "250 K": 0.674, "300 K": 0.716, "400 K": 0.768, "500 K": 0.797, "600 K": 0.814}}, "dielectric_response": {"method": "Perturbation theory in r²SCAN+rVV10 by our DFT code, on a shifted 2×2×2 mesh, with the ions' part from the harmonic modes at Γ. One soft mode can dominate that part in a cell.", "known_error": "These weren't themselves checked against measurements. In 356 oxide cells both constants were a median 2% above those of a method in VASP, whose static constant erred by about 25% against measured oxides. That one was 1.6 to 1.8 times too high for five of nine films with much La or Zr, and only 0.4 to 0.6 of the four highest measured constants, those of Nb₂O₅, SrTa₂O₆, LaLuO₃ and a bismuth borate.", "electronic_dielectric_constant": 4.26, "static_dielectric_constant": 17.6, "mean_born_charges_e": {"Ga": 2.99, "In": 3.37, "O": -2.1, "Sn": 4.13, "W": 5.49}}, "notes_on_the_results": {"remarks": ["1 of the 6 melts showed Bragg peaks at first, and ended amorphous only when cooled again, faster."]}, "run_times": ["r²SCAN+rVV10 relaxation, perturbation theory with a field and Allen–Feldman sums in our DFT code (101 atoms): 655 s on 16 vCPUs (AMD EPYC)."]}